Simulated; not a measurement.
{"formula": "Cu2SiTe3", "space_group": "Cc", "property": "point defect", "of": {"defect": "Al on Si's site"}, "method": {"name": "r²SCAN+rVV10 supercell at one k-point, searched from several starting structures in PBEsol, corrected for its size, and set against HSE06's band edges", "program": "VASP 6.6.1, with our DFT code for the band edges and the permittivity, and pydefect 0.10.1 for the correction", "known_error": "Twenty-four acceptors' levels were 0.26 eV from measured ones on average, and mostly too deep; formation energies were 0.5 eV off for Schottky and Frenkel pairs, nearly all in halides, and a like calculation of neutral oxygen vacancies was 0.8 eV off."}, "notes": ["Charges from +1 to −1 were calculated, in a supercell of 48 atoms whose images lie 11.0 Å apart. There, at one mean-value k-point, away from Γ, VASP relaxed eight defect structures with PBEsol, and then, with r²SCAN+rVV10, the best at each charge that the defect held. A relaxation stops, often at its first step in the second functional, once it is predicted to gain under 4 meV more in the first or 8 meV in the second, and that gain is counted. One that runs out of steps may have up to 50 meV left. The size correction (after Kumagai and Oba) uses a static permittivity of 11.8 to 14.0 by axis, from our DFT code's perturbation theory with r²SCAN. That functional gives this crystal a direct gap of only 0.52 eV, so the permittivity is a rough one, from a coarse k-mesh that avoids the points of high symmetry.", "Only the nearest neighbours are listed, so longer bonds may be left out.", "The remaining notes are on the crystal's structure and ground state.", "The ground state's two gaps alone don't show whether spin–orbit coupling has inverted the bands.", "r²SCAN+rVV10 puts Cu's and Ag's filled d levels too high, so such a compound's gap is typically 0.6 to 1.1 eV too narrow, and can close.", "With spin–orbit coupling a gap in r²SCAN+rVV10 is usually too narrow, unless the bands are inverted, so it needn't be nearer the real one than the gap without."], "caution": "The crystal's structure or ground state is in some doubt; see the notes after the results.", "values": {"host_band_gap_eV": 0.87, "stable_charges": [0, -1], "transition_levels": [{"charges": "0/-1", "above_valence_band_eV": 0.03, "below_conduction_band_eV": 0.84, "kind": "shallow acceptor"}], "formation_energy_with_fermi_level_at_valence_band_top_eV": {"0": 0.21, "-1": 0.23}, "formation_energy_with_fermi_level_in_mid_gap_eV": -0.2, "growth_for_these_energies": {"favours_the_defect": "most", "chemical_potentials_from_elements_at_0_K_eV": {"Al": -1.19, "Si": -0.02}, "in_equilibrium_with": ["the phases into which the crystal would decompose, in its place", "solid Cu₄Si from our own calculations", "solid Si₂Te₃ from our own calculations", "solid Cu₃SiTe₄ from Alexandria", "solid CuAlTe₂ from the Materials Project"]}}, "structure": {"cell": {"a": 7.191, "b": 12.532, "c": 7.208, "beta": 108.97}, "sites": [["Cu", "4a", 0, 0.0851, 0], ["Cu", "4a", 0.0127, 0.2534, 0.5045], ["Si", "4a", 0.0219, 0.415, 0.0201], ["Te", "4a", 0.3799, 0.084, 0.1345], ["Te", "4a", 0.3858, 0.2481, 0.6329], ["Te", "4a", 0.391, 0.4151, 0.1265]], "relaxed_in": "r²SCAN+rVV10", "starting_structure": "a calculated one from the Materials Project"}, "ground_state": {"method": "r²SCAN+rVV10", "program": "our DFT code", "energy_above_hull_meV_per_atom": 21, "magnetic_order": "none"}, "notes_on_the_results": {"notes": ["Aligned by the mean electrostatic potential, HSE06's valence-band top lies 0.38 eV below r²SCAN+rVV10's, and its conduction-band bottom 0.09 eV above r²SCAN+rVV10's, whose gap is 0.41 eV with the supercell's settings. These values leave out spin–orbit coupling, which narrows the ground state's gap by 0.15 eV. Unless it is said below, a deep level stays put while those edges move, so its depth changes by that edge's shift.", "The level (0/−1) is shallow: no deeper state of its hole was found by a search that began in PBEsol, and a hydrogen-like model with a calculated band mass of 0.32 free-electron masses binds it by roughly 0.027 eV.", "At a charge of −1, it has 4 Te at 2.56 to 2.70 Å, where Si had 4 Te at 2.51 to 2.63 Å.", "These energies put the crystal 21 meV per atom above its competing phases of other formulas, which is within the functional's error, so it is taken as level with them, which narrows the chemical potentials' range or fixes them.", "With the Fermi level less than 0.64 eV below the conduction-band bottom its energy is below zero, so it would form until it had pushed the Fermi level back.", "The remaining notes are on the crystal's structure and ground state.", "Only estimates put some other structures of this formula higher, so one may still be lower. They rest on stored DFT results in our DFT code's r²SCAN, shifted by a fit to the scale of our DFT code's r²SCAN+rVV10. Only the shift depends on structures that a learned potential relaxed."]}, "run_times": {"this_property": ["Our DFT code, r²SCAN single point (12 atoms, 36 k-points): 15 s on 4 vCPUs (Intel Xeon 6975P-C).", "Our DFT code, r²SCAN single point (12 atoms, 135 k-points): 18 s on 16 vCPUs (AMD EPYC).", "Our DFT code, r²SCAN single point with band energies (12 atoms, 80 k-points, bands at 146 k-points): 3 s on one H100 GPU.", "Our DFT code, r²SCAN single point with band energies (12 atoms, 80 k-points, bands at 37 k-points): 42 s on 4 vCPUs (Intel Xeon Platinum 8488C).", "Our DFT code, r²SCAN single point with band energies (12 atoms, 80 k-points, bands at 15 k-points): 9 s on 16 vCPUs (AMD EPYC).", "Our DFT code, HSE06 single point with band energies (12 atoms, 60 k-points, bands at 4 k-points): 4.3 min on 16 vCPUs (AMD EPYC).", "Our DFT code, HSE06 single point (12 atoms, 60 k-points): 3.3 min on 16 vCPUs (AMD EPYC).", "Our DFT code, r²SCAN single point with band energies (12 atoms, 4×4×4 k-mesh, bands at 4 k-points): 17 s on 4 vCPUs (Intel Xeon 6975P-C).", "Our DFT code, r²SCAN DFPT permittivity and Born charges with their ground state (12 atoms, 3×3×3 k-mesh): 14 min on 4 vCPUs (Intel Xeon 6975P-C).", "Our DFT code, r²SCAN DFPT Γ-point phonons with their ground state (12 atoms, 3×3×3 k-mesh): 40 min on 16 vCPUs (Intel Xeon).", "pydefect, finite-size charge corrections, 7 runs: 2 to 3 s each on 4 vCPUs (AMD EPYC), summing to 16 s.", "Its runs, timed or not, include those on the perfect crystal, and any on an element, but not those behind its hull of competing phases."]}}